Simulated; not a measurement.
{"formula": "SrIr3Ga4", "space_group": "P4/mmm", "property": "electric field gradients and quadrupole couplings", "method": {"name": "r²SCAN", "program": "dft", "known_error": "These runs use's own PAW data, which differ from the ground state's."}, "notes": ["The gradients are for atoms at rest. Vzz is the tensor's principal value of largest size. A coupling is the size of eQVzz/h, for the isotope's tabulated quadrupole moment Q (Stone, IAEA, INDC(NDS)-0833, 2021). A site's number counts its element's sites in the structure's order.", "Spin–orbit coupling is left out, which can move the gradients at and beside Ir. In our tests it moved some heavy elements' by next to nothing, and Bi's in Bi₂Se₃ by over half."], "caution": "Some of these results are doubtful; see the notes after them.", "values": {"sites": {"Sr": {"Vzz_1e21_V_per_m2": 8.28, "asymmetry": 0.0, "isotope": "87Sr", "quadrupole_coupling_size_MHz": 61.1, "highest_NQR_line_MHz": 10.2}, "Ir1": {"Vzz_1e21_V_per_m2": 5.18, "asymmetry": 0.0, "Vzz_axis": "along c", "isotope": "191Ir", "quadrupole_coupling_size_MHz": 102, "highest_NQR_line_MHz": 51.1}, "Ir2": {"Vzz_1e21_V_per_m2": 0.63, "asymmetry": 0.0, "Vzz_axis": "along c (towards a neighbouring Ir)", "isotope": "191Ir", "quadrupole_coupling_size_MHz": 12.4, "highest_NQR_line_MHz": 6.22}, "Ga": {"Vzz_1e21_V_per_m2": -0.89, "asymmetry": 0.21, "isotope": "69Ga", "quadrupole_coupling_size_MHz": 3.68, "highest_NQR_line_MHz": 1.85}}}, "structure": {"cell": {"a": 4.253, "c": 8.132}, "sites": [["Sr", "1a", 0, 0, 0], ["Ir", "1b", 0, 0, 0.5], ["Ir", "2h", 0.5, 0.5, 0.1523], ["Ga", "4i", 0, 0.5, 0.3256]], "relaxed_in": "r²SCAN", "starting_structure": "a calculated one from the Alexandria database"}, "ground_state": {"method": "r²SCAN", "program": "dft", "energy_above_hull_meV_per_atom": 99, "magnetic_order": "none"}, "notes_on_the_results": {"notes": ["At Ir1, a coarser mesh of k-points changes the gradient by 6%.", "At Ir2, a coarser mesh of k-points changes the gradient by 21%.", "By Löwdin's projections in the DFT code, Ir1's d orbitals hold 8.19 electrons, and dxy + dx²−y² − (dxz + dyz)/2 − dz² is −0.04, with z along the axis of Vzz; Ir2's d orbitals hold 8.12 electrons, and dxy + dx²−y² − (dxz + dyz)/2 − dz² is +0.17, with z along the axis of Vzz. These counts move charge from anions to cations, so they compare only between sites with like neighbours, and to about 0.03 electron. A positive imbalance makes Vzz more positive, but uneven p orbitals, which aren't counted, often outweigh it.", "The gradient at Ir1 and Ir2 is less sure than the known error says.", "At Sr and Ga, a coarser mesh of k-points may change the gradient by up to a quarter, or by 0.04 × 10²¹ V/m² where it is small."]}, "run_times": {"this_property": ["r²SCAN single point with electric field gradients (8 atoms, 2,700 k-points): 78 s on 4 vCPUs (Intel Xeon).", "r²SCAN single point with electric field gradients on a coarser k-mesh as a check (8 atoms, 1,280 k-points): 54 s on 4 vCPUs (Intel Xeon).", "r²SCAN single point (8 atoms, 576 k-points): 14 s on 4 vCPUs (AMD EPYC).", "Together these used 9.7 vCPU-minutes."]}}